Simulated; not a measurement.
{"series": "Capture at the (-1/-2) level of Be_Ga in wurtzite GaN, alone and with a neighbouring defect", "what_changes": "the neighbour", "about": "These values are gathered from the members' own records, and the series may have further members that aren't given here. A pair of members is compared in the methods that have both. The methods disagree on it if two put it in opposite orders, each by more than any stated margin, and it's otherwise too close to tell if one is within that margin. Signs are counted likewise. A percentage is null where the mean size is within the margin. Agreement between methods doesn't show that they're right.", "quantities": [{"quantity": "the level above the valence band, in eV", "methods_and_checks": ["DFT, in supercells of 120 to 224 sites, with the screened hybrid HSE06, r²SCAN with 1/ε∞ of exact exchange (DD-r²SCAN), the middle-range hybrid HISS and plain r²SCAN. Each has its own band edges and its own curves, along the line between the two charges' minima. A small v is a vacancy. HSE06's levels passed their lab check, missing 55 measured ones, mostly in Si, Ge and GaN, by 0.13 eV on average (10% of the gap), while HISS's and r²SCAN's failed it. HSE06's differences within a host missed by 0.14 eV, nearly their own mean size, its only three in oxides were about 0.4 eV too shallow, and no gate oxide or silicon nitride was checked."], "members": [{"member": "Be_Ga–v_Ga", "note": "Its own record has further notes.", "DD-r²SCAN": 2.03, "HISS": 2.19, "r²SCAN": 1.26}, {"member": "Be_Ga–Li_Ga", "note": "-1 is never the stable charge.", "DD-r²SCAN": 1.24, "HISS": 1.36, "r²SCAN": 0.55}, {"member": "Be_Ga–Be_Ga", "note": "Its own record has further notes.", "DD-r²SCAN": 1.55, "HISS": 1.74, "r²SCAN": 0.71}, {"member": "Be_Ga–F_i", "note": "Its own record has further notes.", "DD-r²SCAN": 2.48, "HISS": 2.64, "r²SCAN": 1.69}, {"member": "Be_Ga–Mg_Ga", "note": "Its own record has further notes.", "DD-r²SCAN": 1.2, "HISS": 1.31, "r²SCAN": 0.55}, {"member": "Be_Ga–Ca_Ga", "note": "Its own record has further notes.", "HISS": 1.8, "r²SCAN": 0.95}, {"member": "Be_Ga–Mn_Ga", "note": "Its own record has further notes.", "DD-r²SCAN": 2.29, "HISS": 2.23, "r²SCAN": 1.93}, {"member": "Be_Ga–Zn_Ga", "note": "Its own record has further notes.", "DD-r²SCAN": 1.32, "HISS": 1.44, "r²SCAN": 0.68}, {"member": "Be_Ga–Cd_Ga", "note": "Its own record has further notes.", "DD-r²SCAN": 1.45, "HISS": 1.53}]}, {"quantity": "the mean of the two charges' relaxation energies, in eV", "methods_and_checks": ["DFT, in supercells of 120 to 224 sites, with the screened hybrid HSE06, r²SCAN with 1/ε∞ of exact exchange (DD-r²SCAN), the middle-range hybrid HISS and plain r²SCAN. Each has its own band edges and its own curves, along the line between the two charges' minima. A small v is a vacancy. These missed their lab check: 20 in HSE06, mostly in GaN, were too large by 0.17 eV on average (53% of their mean), as an offset and not a factor, though changes within a host were good to 28%."], "members": [{"member": "Be_Ga–v_Ga", "note": "Its own record has further notes.", "HISS": 0.71, "r²SCAN": 0.36}, {"member": "Be_Ga–Li_Ga", "note": "-1 is never the stable charge. HSE06's, DD-r²SCAN's and r²SCAN's rest on an extended curve.", "DD-r²SCAN": 0.73, "HISS": 0.87}, {"member": "Be_Ga–Be_Ga", "note": "Its own record has further notes. HSE06's, DD-r²SCAN's, HISS's and r²SCAN's rest on an extended curve.", "DD-r²SCAN": 1.32, "HISS": 1.46, "r²SCAN": 0.99}, {"member": "Be_Ga–F_i", "note": "Its own record has further notes.", "DD-r²SCAN": 1.21, "HISS": 1.3, "r²SCAN": 1.05}, {"member": "Be_Ga–Mg_Ga", "note": "Its own record has further notes. HSE06's, DD-r²SCAN's and r²SCAN's rest on an extended curve.", "HISS": 0.82, "r²SCAN": 0.25}, {"member": "Be_Ga–Ca_Ga", "note": "Its own record has further notes.", "DD-r²SCAN": 0.69, "HISS": 0.77, "r²SCAN": 0.51}, {"member": "Be_Ga–Mn_Ga", "note": "Its own record has further notes.", "DD-r²SCAN": 0.68, "r²SCAN": 0.6}, {"member": "Be_Ga–Zn_Ga", "note": "Its own record has further notes. r²SCAN's rests on an extended curve.", "DD-r²SCAN": 0.68, "r²SCAN": 0.29}, {"member": "Be_Ga–Cd_Ga", "note": "Its own record has further notes.", "DD-r²SCAN": 0.54, "HISS": 0.67, "r²SCAN": 0.33}]}, {"quantity": "the classical barrier to capturing an electron, in eV, where the level is in the gap and the curves give one under 2.5", "methods_and_checks": ["DFT, in supercells of 120 to 224 sites, with the screened hybrid HSE06, r²SCAN with 1/ε∞ of exact exchange (DD-r²SCAN), the middle-range hybrid HISS and plain r²SCAN. Each has its own band edges and its own curves, along the line between the two charges' minima. A small v is a vacancy. These missed their lab check: half of 16 in HSE06 were 0.12 to 2.3 eV where the measured activation energy is under 0.09, so a high one doesn't show that the real capture is slow."], "members": [{"member": "Be_Ga–v_Ga", "note": "Its own record has further notes. HSE06's is not found, as the level stops moving. DD-r²SCAN's, HISS's and r²SCAN's rest on an extended curve. In HSE06 the carrier moves to other atoms on the way to the conduction band, and the curves follow it."}, {"member": "Be_Ga–Li_Ga", "note": "-1 is never the stable charge. HSE06's, DD-r²SCAN's, HISS's and r²SCAN's rest on an extended curve."}, {"member": "Be_Ga–Be_Ga", "note": "Its own record has further notes.", "r²SCAN": 0.07}, {"member": "Be_Ga–F_i", "note": "Its own record has further notes.", "DD-r²SCAN": 0.0, "HISS": 0.0, "r²SCAN": 0.05}, {"member": "Be_Ga–Mg_Ga", "note": "Its own record has further notes."}, {"member": "Be_Ga–Ca_Ga", "note": "Its own record has further notes."}, {"member": "Be_Ga–Mn_Ga", "note": "Its own record has further notes.", "HISS": 0.29, "r²SCAN": 0.01}, {"member": "Be_Ga–Zn_Ga", "note": "Its own record has further notes."}, {"member": "Be_Ga–Cd_Ga", "note": "Its own record has further notes."}]}, {"quantity": "the classical barrier to capturing a hole, in eV, where the level is in the gap and the curves give one under 2.5", "methods_and_checks": ["DFT, in supercells of 120 to 224 sites, with the screened hybrid HSE06, r²SCAN with 1/ε∞ of exact exchange (DD-r²SCAN), the middle-range hybrid HISS and plain r²SCAN. Each has its own band edges and its own curves, along the line between the two charges' minima. A small v is a vacancy. These missed their lab check: half of 16 in HSE06 were 0.12 to 2.3 eV where the measured activation energy is under 0.09, so a high one doesn't show that the real capture is slow."], "members": [{"member": "Be_Ga–v_Ga", "note": "Its own record has further notes. HSE06's is 1.1 to 1.7, by where the extension begins. DD-r²SCAN's, HISS's and r²SCAN's rest on an extended curve."}, {"member": "Be_Ga–Li_Ga", "note": "-1 is never the stable charge. HSE06's, DD-r²SCAN's, HISS's and r²SCAN's rest on an extended curve."}, {"member": "Be_Ga–Be_Ga", "note": "Its own record has further notes. HSE06's, HISS's and r²SCAN's rest on an extended curve.", "HISS": 0.01, "r²SCAN": 0.0}, {"member": "Be_Ga–F_i", "note": "Its own record has further notes. HSE06's, DD-r²SCAN's, HISS's and r²SCAN's rest on an extended curve."}, {"member": "Be_Ga–Mg_Ga", "note": "Its own record has further notes. HSE06's, DD-r²SCAN's, HISS's and r²SCAN's rest on an extended curve."}, {"member": "Be_Ga–Ca_Ga", "note": "Its own record has further notes. HSE06's, DD-r²SCAN's, HISS's and r²SCAN's rest on an extended curve."}, {"member": "Be_Ga–Mn_Ga", "note": "Its own record has further notes. HSE06's, DD-r²SCAN's, HISS's and r²SCAN's rest on an extended curve.", "DD-r²SCAN": 1.96, "HISS": 1.61}, {"member": "Be_Ga–Zn_Ga", "note": "Its own record has further notes. HSE06's is 0.2 to 0.4, by where the extension begins. r²SCAN's rests on an extended curve."}, {"member": "Be_Ga–Cd_Ga", "note": "Its own record has further notes. HSE06's, DD-r²SCAN's and r²SCAN's rest on an extended curve."}]}]}